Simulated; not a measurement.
{"formula": "ZnCr2F12", "space_group": "P-1", "property": "dielectric response", "method": {"name": "r²SCAN+U+rVV10 (U = 1 eV on Cr) finite displacements for the vibrations and the Born charges, by forces and Berry phases, and HSE06 perturbation theory for the electronic permittivity, at 0 K, in its magnetic order", "program": "dft", "known_error": "In our tests of this method on magnetic insulators in which HSE06 gave a value, most of them with a U, the electronic permittivity was typically 5% from the measured one (12 crystals, whose mean errors reached 10%), and the static one typically 7% (15, many measured at room temperature, whose mean errors reached 21%), but no tested crystal was made of layers or chains."}, "notes": ["Perturbation theory here doesn't take r²SCAN with spin, so the electronic permittivity is HSE06's, on the same structure.", "The indices and the reflectance, at normal incidence, hold well below the gap and above the vibrations, and the polarisability is by Clausius and Mossotti's relation. A single permittivity is a mean over directions, and the single index and the reflectance follow from the mean electronic permittivity. The principal indices are listed lowest first, and the birefringence is their spread.", "Tensors have x along a and y in the plane of a and b, and a Born tensor is that of the atom at its site's listed position, with a row for each direction of the field. An element's sites are numbered in the structure's order.", "The listed frequencies are harmonic, at Γ and transverse, with each degenerate set given once. Stability away from Γ wasn't calculated.", "The remaining notes are on the crystal's structure and ground state.", "In our tests on five chlorides and bromides, the gap in r²SCAN with a U was up to 1.5 eV too narrow. We have tested no fluoride, whose gap may be several eV too narrow.", "r²SCAN+U+rVV10 can choose the wrong magnetic order, or give one to a crystal that really has none."], "caution": "Some of these results are doubtful; see the notes after them.", "structure": {"cell": {"a": 4.799, "b": 5.157, "c": 8.349, "alpha": 105.43, "beta": 90.03, "gamma": 116.75}, "sites": [["Zn", "1a", 0, 0, 0], ["Cr", "2i", 0.2628, 0.4891, 0.7353], ["F", "2i", -0.0009, 0.2662, 0.8629], ["F", "2i", 0.0079, 0.7306, 0.4424], ["F", "2i", 0.0645, 0.7238, 0.7968], ["F", "2i", 0.4311, 0.2562, 0.7114], ["F", "2i", 0.4618, 0.2611, 0.0669], ["F", "2i", 0.5042, 0.7361, 0.6349]], "relaxed_in": "r²SCAN+U+rVV10 (U = 1 eV on Cr)", "starting_structure": "a calculated one from the Materials Project"}, "values": {"static_permittivity": 6.47, "electronic_permittivity": 2.77, "ionic_permittivity": 3.7, "refractive_index": 1.66, "principal_refractive_indices": [1.648, 1.663, 1.679], "birefringence": 0.031, "reflectance_below_the_gap": 0.062, "electronic_polarisability_Å3_per_formula_unit": 15.6, "static_permittivity_tensor": [[6.55, -0.93, -0.02], [-0.93, 7.52, -0.09], [-0.02, -0.09, 5.34]], "electronic_permittivity_tensor": [[2.74, -0.02, 0.03], [-0.02, 2.81, -0.01], [0.03, -0.01, 2.76]], "born_charges_e": [{"site": "Zn", "mean": 2.71, "tensor": [[2.62, 0.1, -0.44], [-0.07, 2.95, 0.19], [0.44, 0.09, 2.58]]}, {"site": "Cr", "mean": 4.68, "tensor": [[4.67, -0.08, 0.35], [-0.1, 4.77, -0.14], [-0.16, -0.11, 4.59]]}, {"site": "F1", "mean": -1.17, "tensor": [[-0.73, -0.28, 0.22], [-0.28, -1.7, 0.78], [0.22, 0.8, -1.09]]}, {"site": "F2", "mean": -0.87, "tensor": [[-0.7, -0.18, -0.5], [-0.15, -0.55, -0.29], [-0.53, -0.36, -1.34]]}, {"site": "F3", "mean": -1.23, "tensor": [[-1.73, 0.71, 0.55], [0.74, -1.05, -0.38], [0.46, -0.3, -0.89]]}, {"site": "F4", "mean": -0.78, "tensor": [[-1.14, 0.58, 0.05], [0.56, -0.83, -0.04], [0.19, -0.09, -0.38]]}, {"site": "F5", "mean": -1.17, "tensor": [[-1.11, -0.42, -0.7], [-0.39, -0.91, -0.5], [-0.68, -0.51, -1.49]]}, {"site": "F6", "mean": -0.81, "tensor": [[-0.57, -0.39, 0.25], [-0.34, -1.19, 0.47], [0.27, 0.53, -0.68]]}], "infrared_active_frequencies_cm-1": [89, 98, 108, 145, 163, 176, 204, 232, 250, 298, 316, 331, 337, 366, 377, 458, 499, 588, 707, 713, 728], "permittivity_that_each_adds": [0.08, 0.31, 0.06, 0.57, 0.19, 0.39, 0.1, 0.15, 0.2, 0.18, 0.01, 0.03, 0.13, 0.05, 0.08, 0.16, 0.22, 0.28, 0.19, 0.2, 0.09], "other_optical_frequencies_cm-1": [82, 91, 103, 122, 127, 172, 201, 207, 232, 306, 323, 330, 336, 352, 376, 406, 459, 644, 700, 717, 774], "highest_polar_longitudinal_frequency_cm-1": 807}, "ground_state": {"method": "r²SCAN+U+rVV10", "program": "dft", "energy_above_hull_meV_per_atom": 0, "magnetic_order": "ferromagnetic", "kind_of_order_is_decided_in_this_method": false}, "notes_on_the_results": {"notes": ["Light that passes straight through the layers has indices of 1.652 and 1.677, which differ by 0.024.", "For a field straight across the layers the static permittivity is 5.34. Of the 3.70 that the ions add to the mean permittivity, 0.57 comes from the vibration at 145 cm⁻¹ (kinetic energy 60% F and 39% Zn), 0.39 from that at 176 cm⁻¹ (67% F and 33% Zn) and 0.31 from that at 98 cm⁻¹ (88% F and 12% Zn). The polar vibrations' mean frequency, weighted by what each adds and taken over inverse squares, is 189 cm⁻¹. That leaves out those under 98 cm⁻¹, which together add only 0.08.", "The lowest optical vibration's kinetic energy is 76% F and 24% Cr, and the highest one's 67% F and 33% Cr.", "Where the gap without exact exchange is narrow or closed, as it is here, HSE06's electronic permittivity can be far off.", "The structure's symmetry forbids piezoelectricity.", "For comparison, the crystal was relaxed again and calculated wholly in PBEsol, with a U of 2.8 eV on Cr, without dispersion forces. Its volume there is 16.2% larger. Its gap on the k-mesh is then 0.79 eV. That gives a mean electronic permittivity of 2.94 and a static one of 6.53, with the lowest vibration at 56 cm⁻¹. That relaxation, and any run in PBEsol with phonons or Berry phases, count in this record's times, but not in its values.", "The remaining notes are on the crystal's structure and ground state.", "The magnetic order is undecided, since the lowest states are too close to rank with confidence."]}, "run_times": {"this_property": ["r²SCAN+U+rVV10 finite-difference Γ-point phonons with their ground state (15 atoms, 144 k-points, spin-polarised): 14 min on 16 vCPUs (AMD EPYC).", "r²SCAN+U+rVV10 single point with Berry-phase polarisation, 46 runs (15 atoms, 280 k-points, spin-polarised): 19 to 64 s each on 16 vCPUs, summing to 36 min.", "HSE06 single point (15 atoms, 60 k-points, spin-polarised): 15 min on 16 vCPUs (AMD EPYC).", "HSE06 DFPT permittivity and Born charges with their ground state (15 atoms, 60 k-points, further k-points of its own for the field's response, spin-polarised): 7.2 min on 32 vCPUs (AMD EPYC).", "PBEsol+U single point, 4 runs (15 atoms, spin-polarised): from 9 s (32 k-points, light settings) to 17 s (60 k-points) on 4 vCPUs (AMD EPYC), summing to 51 s.", "PBEsol+U single point (15 atoms, 256 k-points, spin-polarised): 25 s on 16 vCPUs (AMD EPYC).", "PBEsol+U search for the lowest filling of the orbitals, 2 runs (15 atoms, 18 k-points, spin-polarised, light settings): 8 s to 2.2 min each on 4 vCPUs (AMD EPYC).", "PBEsol+U relaxation, 3 runs (15 atoms, spin-polarised): from 13 s (108 k-points, 2 steps) to 55 s (108 k-points, 15 steps) on 16 vCPUs (AMD EPYC), summing to 90 s.", "PBEsol+U single point with band energies, 2 runs (15 atoms, 196 k-points, spin-polarised): 17 s (bands at 37 k-points) and 35 s (bands at 326 k-points) on 16 vCPUs.", "PBEsol+U DFPT Γ-point phonons, permittivity and Born charges with their ground state (15 atoms, 108 k-points, further k-points of its own for the field's response, spin-polarised): 3.0 min on 16 vCPUs (AMD EPYC).", "Together these used 23 vCPU-hours."]}}